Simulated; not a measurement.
{"formula": "LaAlO3", "space_group": "R-3c", "property": "quasiparticle band gap", "method": {"name": "G₀W₀ from r²SCAN with the DFT code's correction for the incomplete basis and the self-energy's off-diagonal terms, without phonons or spin–orbit coupling, but for the values that name the coupling", "program": "The DFT code, with the basis correction and the off-diagonal terms from", "known_error": "In our tests on 3 compounds of La or Th, G₀W₀ from r²SCAN with the basis correction and the off-diagonal terms missed 3 measured band gaps by 0.4 eV on average (by 7% in the median) and by 0.6 at worst, and was always too wide. Spin–orbit coupling was included in those tests."}, "notes": ["For the gap with spin–orbit coupling, each band edge is moved as the coupling moves it in r²SCAN.", "Excitons absorb light below this gap: by some tens of meV in a covalent semiconductor, by up to several tenths of an eV in an oxide, and by 1 to 4 eV where molecular ions or separate groups, such as NO₂⁻ or VO₄³⁻, hold them.", "Coordinates of k are in the reciprocal axes of the conventional cell."], "values": {"band_gap_eV": 5.9, "gap_type": "indirect", "valence_top_at": "zone-boundary point k = (0, 0.5, 1)", "conduction_bottom_at": "Γ", "least_direct_gap_eV": 6.02, "least_direct_gap_at": "Γ", "numerical_error_eV": 0.26, "quasiparticle_weight_at_valence_top": 0.79, "quasiparticle_weight_at_conduction_bottom": 0.83, "gap_between_the_same_states_in_r²SCAN_eV": 4.38, "gap_between_the_same_states_with_bare_exchange_eV": 14.4, "band_gap_with_spin_orbit_eV": 5.9, "gap_type_with_spin_orbit": "indirect, but nearly direct", "least_direct_gap_with_spin_orbit_eV": 5.98}, "measured": ["The measured band gap is 5.6 eV, an indirect gap, at room temperature, from Tauc plots, on a single crystal, taken here to be of the form with space group R-3c (Nepomniashchaia et al., Optical Materials Express, 2022).", "A measured gap includes the effects of vibrations and of spin–orbit coupling, which usually narrow it, and an optical one is lower again by the exciton's binding. Where the gap is indirect, a value that isn't said to be direct or indirect may be the lowest direct gap.", "Measured: band gap 5.6 eV (perovskite).", "Measured: band gap 5.6 eV (single crystal, optical measurement)."], "structure": {"cell": {"a": 5.368, "c": 13.11}, "sites": [["La", "6a", 0, 0, 0.25], ["Al", "6b", 0, 0, 0], ["O", "18e", 0.4704, 0, 0.25]], "relaxed_in": "r²SCAN", "starting_structure": "a measured one from the Crystallography Open Database"}, "ground_state": {"method": "r²SCAN", "program": "dft", "energy_above_hull_meV_per_atom": 0, "band_gap_eV": 4.38, "magnetic_order": "none"}, "notes_on_the_results": {"notes": ["On 64 k-points, with the screening and the empty bands cut off at 100 eV, G₀W₀'s gap is an unconverged 5.57 eV between the two states that form the edges with the basis correction, but before the bands mix. Extrapolating the mesh, from 27 and 64 points, changes that by 0.00 eV. The DFT code's own correction for the incomplete basis, taken from two further runs on that finer mesh, one without it and one with it and with the program's own choice of bands and screening cutoff, changes it by +0.44 eV. The self-energy's off-diagonal terms, which let the bands mix, are from one more run on that mesh, with more bands, and change the gap by −0.10 eV. The numerical error is about ±0.26 eV, mostly from the basis. The basis's share of that error isn't measured for this crystal, but is taken as 40% of the correction, and at least 0.25 eV. That of the mixing is taken as 1% of the gap.", "r²SCAN can mix the empty f levels of La with the d levels, which the off-diagonal terms can undo.", "The weights Z, the gaps between the same states and any remark on the bands' order are for the states before they mix.", "The compact f levels of La converge very slowly with the basis in GW, so where they form a band edge, the gap rests on the DFT code's correction for that basis, and may be off by a few tenths of an eV.", "Spin–orbit coupling changes r²SCAN's gap by under 0.02 eV.", "The quasiparticle equation is linearised, but for the off-diagonal terms' effect, which is the difference between its roots with and without them. The weights Z are from the runs without the basis correction.", "The DFT code gives the quasiparticle levels and their correction for the basis, and our own scripts extrapolate them in k-points and interpolate them onto a denser mesh of k-points."]}, "run_times": {"this_property": ["G₀W₀@r²SCAN quasiparticle energies with their ground state, 2 runs (10 atoms, 280 bands, 100 eV screening cutoff): 58 s (3×3×3 k-mesh) and 5.1 min (4×4×4 k-mesh) on 4 vCPUs.", "r²SCAN single point with band energies (10 atoms, 108 k-points, bands at 5 k-points): 3 s on 4 vCPUs (AMD EPYC).", "G₀W₀@r²SCAN quasiparticle energies without the basis correction, with their ground state (10 atoms, 4×4×4 k-mesh, 280 bands, 100 eV screening cutoff): 77 s on 4 vCPUs (Intel Xeon).", "G₀W₀@r²SCAN quasiparticle energies with the basis correction, with their ground state (10 atoms, 4×4×4 k-mesh, 224 bands, 100 eV screening cutoff): 43 s on 4 vCPUs (Intel Xeon).", "G₀W₀@r²SCAN quasiparticle energies with the basis correction and off-diagonal terms, with their ground state (10 atoms, 4×4×4 k-mesh, 282 bands, 100 eV screening cutoff): 2.1 min on 4 vCPUs (Intel Xeon).", "r²SCAN+SOC single point with band energies (10 atoms, 108 k-points, with a search for the band edges): 19 s on 16 vCPUs (AMD EPYC).", "Together these used 46 vCPU-minutes."]}}